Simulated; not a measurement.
{"title": "Ligand exchange on a hydrogen-ended face, on Si(100)-(2×1), with one H on each dimer atom: Zr(NEtMe)₄ binds at Si–H and loses NEtMe as HNEtMe", "sort": "ligand exchange on a hydrogen-ended face", "process": "Steps of this sort occur in a precursor's half-cycle of atomic layer deposition. These molecules and this surface are one of many combinations that were calculated for comparison, and need not be a working process.", "equation": "Si–H* + Zr(NEtMe)₄ → Si–Zr(NEtMe)₃* + HNEtMe", "notation": "A star marks what is bound to the surface. NEtMe is ethylmethylamido.", "surface": "Si(100)-(2×1), with one H on each dimer atom", "molecules": ["Zr(NEtMe)₄, tetrakis(ethylmethylamido)zirconium (TEMAZ)", "HNEtMe, ethylmethylamine"], "series": [{"series": "on several surfaces: Zr(NEtMe)₄ binds at X–H and loses NEtMe as HNEtMe", "what_changes": "the surface", "here": "Si(100)-(2×1), with one H on each dimer atom"}, {"series": "on Si(100)-(2×1), with one H on each dimer atom: M(NEtMe)₄ binds at Si–H and loses NEtMe as HNEtMe", "what_changes": "the central atom M", "here": "Zr"}, {"series": "on Si(100)-(2×1), with one H on each dimer atom: ZrL₄ binds at Si–H and loses L as HL", "what_changes": "the ligand L", "here": "NEtMe"}], "method": {"slab": "The slab was cut from the bulk crystal, with 7 atomic layers and an H-capped back. The lowest 2 layers and their H are held. The cell has r²SCAN+rVV10's own lattice constants. This is the flat monohydride, whereas a wafer that was last cleaned in HF is rougher and richer in H. For this record DFT relaxed all but the 32 held atoms of the slab's 80 (Si₅₆H₂₄), in a periodic cell of 10.87 by 10.87 Å at 90° (1.18 nm²) that is 30 Å high. Any DFT that went into making the slab beforehand, as for its lattice constants, was done in our DFT code, another plane-wave PAW code.", "dft": "Plane-wave PAW DFT in VASP 6.6.1, with a cutoff of 500 eV, a 2×2 mesh of k-points shifted from Γ by 0.5 and 0.5 of a step, Gaussian smearing of 0.01 eV and a dipole correction. Each gas is one molecule in a box, at the same cutoff. The PAW datasets are VASP's C_GW_new, H_GW, N_GW_new, Si and Zr_sv_GW, whose projectors are applied in real space on slabs. Structures were converged on r²SCAN+rVV10's own forces, to 0.03 eV/Å unless a doubt says otherwise, by our optimiser, in which a learned potential only chooses the next point. Each energy is then a single point from a fresh start, with its total moment held at a whole number. Where a closed shell on a slab had orbitals that polarise easily, or a narrow gap, a start with opposed moments was tried too, and a triplet if that won, if the gap was narrow or, in r²SCAN+rVV10, if one atom had filled and empty levels close together. A molecule with a small gap was tried at other total moments. Other methods began from r²SCAN+rVV10's moments, and on a slab kept an open shell's total. The lowest state is given, and that search can miss a lower one. The values in HSE06-D3(BJ), rev-vdW-DF2 and RPBE are such single points on r²SCAN+rVV10's structures, and not those methods' own minima or saddles. RPBE has no dispersion term, so can put a state that dispersion binds, as it does a large adsorbed molecule, far too high. Short launches in RPBE start each run, seed its spins, and print the charges of r²SCAN+rVV10's orbitals, which they then hold still. Their energies and forces, of which VASP can warn, aren't used.", "search": "Paths were searched with the potential PET-MAD (PET-MAD-S 1.6, learned from r²SCAN without spin), with D3(BJ) added. From 2 choices of reacting atoms it relaxed 224 poses with the bonds half made, tried to climb from 33 of them to saddles, and drove the bonds from 20 other starts, and found 43 paths, repeats included. A second learned potential made 192 further searches for saddles and relaxed 200 poses of the adsorbed gas. The path that is given began as the second potential's proposal. 6 of the lowest paths were then tried in DFT. The record gives one that runs downhill from the gas if there is one, and otherwise the lowest, preferring those without side reactions. Each saddle has a negative curvature in DFT, and was followed down on both sides. A lower path, or another reaction altogether, may exist. Any barrier between the gas and the path's start wasn't searched for in DFT.", "clusters": "A value “on a cluster” is the slab's in HSE06-D3(BJ), plus the named method's less HSE06-D3(BJ)'s on C12H42N4Si4Zr, which is cut from each structure around the reacting atoms, with H on its 8 cut bonds. A gas is its own cluster. Those runs are PySCF's, all-electron and scalar-relativistic (X2C), with density fitting and no counterpoise correction. The functionals are in x2c-TZVPPall with added diffuse functions, and the VV10 and rVV10 terms are evaluated on densities that were converged without them. Whatever the cluster leaves out, such as most of a molecule's binding by dispersion, stays the hybrid's. As a test of the cut, the change from r²SCAN+rVV10 to HSE06-D3(BJ) in the reaction energy differs by 0.14 eV between cluster and slab, or 52% of that value. In six other cases, ωB97M-V's values on a cluster lay a mean 0.07 eV (6%) from its values on the whole slab in our DFT code, mostly binding more, and 0.19 eV (25%) for one adsorption.", "zero_point_terms": "They are harmonic, from the vibrations of 18 atoms at and around the reacting bonds, with all the others held. Each is for r²SCAN+rVV10's own states, and needn't suit a method whose value is between others. None is given for a value whose free molecule isn't wholly among those atoms. DFT's are from central differences of 0.03 Å, which soften the turning of an X–H, so that a free H₂'s or HF's reads up to about 200i cm⁻¹. "}, "known_errors": ["This sort of step hasn't been checked against measurements. Where 17 of our saddles' energies from the gas were set against experiments, mostly for small molecules on silicon and metals, r²SCAN+rVV10 was off by 0.38 eV on average (70% of their mean size), and too low in 16. On the same structures the error was 0.30 eV (55%) in rev-vdW-DF2, 0.28 eV (51%) in RPBE. These checks, and any counts of repeated searches, are from calculations in our DFT code, another code. On our DFT code's structures for 81 cases, VASP's barriers and energies differed from that code's by a mean 0.016 eV in r²SCAN+rVV10 (1.4% of their mean size), by 0.009 eV or less in HSE06-D3(BJ) and RPBE (under 1%), and by 0.031 eV in rev-vdW-DF2 (3%). In the 38 quickest of 64 cases that were repeated whole, r²SCAN+rVV10's values differed by a median 0.013 eV (1%). But three of those searches ended with another path or site, and had values up to fourfold, or 1.5 eV, apart.", "In 97 random steps of this kind, searched with one potential, a second search with twice the tries found a path more than 0.1 eV lower, or one with no barrier, in 16, where barriers averaged 0.9 eV. Three slower ones hadn't ended, and neither search can find a mechanism that wasn't among its routes.", "In our DFT code, a finer k-mesh moved barriers and reaction energies by under 0.01 eV on average (under 1%), and by 0.17 eV at most.", "Energies are electronic ones, extrapolated to no smearing, with no zero-point, thermal or entropy terms and no spin–orbit coupling. They hold for this slab and coverage, and the slab's size wasn't varied for this case."], "doubts": ["Some of these results are doubtful; see the notes after them."], "reacting_bonds": {"site_and_mechanism": "at a SiH bonded to three Si, with that group's own hydrogen", "bonds_to_form": ["H79–N84", "Zr81–Si55"], "bonds_to_break": ["Si55–H79"], "bonds_free_to_break_or_stay": ["Zr81–N84"]}, "outcome": "One saddle was found on the path. The path's largest rise is from the adsorbed complex to the products apart.", "values": [{"quantity": "barrier, for a part of the step", "definition": "The energy of the saddle less that of the adsorbed complex. The path itself starts 0.09 eV above the latter, and no barrier between those two was calculated.", "eV": {"r²SCAN+rVV10": 0.49, "HSE06-D3(BJ)": 0.48, "rev-vdW-DF2": 0.46, "RPBE": 0.51, "ωB97M-V on a cluster": 0.73}, "agreement": "The slab's 3 methods with dispersion span 0.03 eV, or 6% of r²SCAN+rVV10's value.", "zero_point_term_to_add_eV": {"r²SCAN+rVV10": -0.04}}, {"quantity": "saddle's energy from the gas, for a part of the step", "definition": "The energy of the saddle less that of the reactants apart. It's negative where the saddle lies below the gas's level.", "eV": {"r²SCAN+rVV10": -0.34, "HSE06-D3(BJ)": -0.48, "rev-vdW-DF2": -0.37, "RPBE": 1.22, "ωB97M-V on a cluster": -0.21}, "agreement": "The slab's 3 methods with dispersion agree on the sign, and span 0.14 eV, or 41% of r²SCAN+rVV10's value. RPBE, without dispersion, has the opposite sign to r²SCAN+rVV10."}, {"quantity": "reverse barrier, for a part of the step", "definition": "The energy of the saddle less that of the path's end.", "eV": {"r²SCAN+rVV10": 0.31, "HSE06-D3(BJ)": 0.4, "rev-vdW-DF2": 0.24, "RPBE": -0.33, "ωB97M-V on a cluster": 0.56}, "agreement": "The slab's 3 methods with dispersion span 0.16 eV, or 52% of r²SCAN+rVV10's value. RPBE, without dispersion, has the opposite sign to r²SCAN+rVV10.", "zero_point_term_to_add_eV": {"r²SCAN+rVV10": -0.2}}, {"quantity": "largest rise", "definition": "Each method's own largest rise from one state to a later one, between the reactants and the products, among the states that it calculated. In r²SCAN+rVV10 it's from the adsorbed complex to the products apart.", "eV": {"r²SCAN+rVV10": 0.56, "HSE06-D3(BJ)": 0.48, "rev-vdW-DF2": 0.54, "RPBE": 1.56, "ωB97M-V on a cluster": 0.73}, "agreement": "The slab's 3 methods with dispersion span 0.08 eV, or 14% of r²SCAN+rVV10's value."}, {"quantity": "adsorption energy", "definition": "The energy of the adsorbed complex less that of the reactants apart. It's negative where the gas binds, before it reacts. Only places near the reacting sites were searched.", "eV": {"r²SCAN+rVV10": -0.83, "HSE06-D3(BJ)": -0.96, "rev-vdW-DF2": -0.83, "RPBE": 0.71, "ωB97M-V on a cluster": -0.94}, "agreement": "The slab's 3 methods with dispersion agree on the sign, and span 0.13 eV, or 16% of r²SCAN+rVV10's value. RPBE, without dispersion, has the opposite sign to r²SCAN+rVV10."}, {"quantity": "reaction energy", "definition": "The energy of the products apart less that of the reactants apart. It's negative where the step releases energy. The surface after was relaxed from this path's end, and may not be in its lowest form.", "eV": {"r²SCAN+rVV10": -0.27, "HSE06-D3(BJ)": -0.56, "rev-vdW-DF2": -0.29, "RPBE": 0.55, "ωB97M-V on a cluster": -0.37}, "agreement": "The slab's 3 methods with dispersion agree on the sign, and span 0.29 eV, or 107% of r²SCAN+rVV10's value. RPBE, without dispersion, has the opposite sign to r²SCAN+rVV10."}, {"quantity": "reaction energy to the lowest product found", "definition": "The same equation's energy, to the lowest product of a separate search over sites and conformers, which a learned potential proposed and DFT relaxed. No path to that product was calculated. This case's series take this value. Its route or site, before it relaxed: at a SiH bonded to three Si, with that group's own hydrogen. In it Si55 is bonded to Si42, Si47, Si54 and Zr81; Zr81 is bonded to N108, N120, N96, C121, C107 and Si55.", "eV": {"r²SCAN+rVV10": -0.35, "HSE06-D3(BJ)": -0.66, "rev-vdW-DF2": -0.4, "RPBE": 0.53}, "agreement": "The slab's 3 methods with dispersion agree on the sign, and span 0.31 eV, or 89% of r²SCAN+rVV10's value. RPBE, without dispersion, has the opposite sign to r²SCAN+rVV10."}, {"quantity": "reaction energy before anything leaves", "definition": "The energy of the path's end less that of the reactants apart.", "eV": {"r²SCAN+rVV10": -0.64, "HSE06-D3(BJ)": -0.88, "rev-vdW-DF2": -0.6, "RPBE": 1.56, "ωB97M-V on a cluster": -0.77}, "agreement": "The slab's 3 methods with dispersion agree on the sign, and span 0.28 eV, or 44% of r²SCAN+rVV10's value. RPBE, without dispersion, has the opposite sign to r²SCAN+rVV10."}, {"quantity": "desorption energy of what leaves", "definition": "The energy of the products apart less that of the path's end. It includes the surface's relaxation afterwards, and no barrier to it was searched for.", "eV": {"r²SCAN+rVV10": 0.37, "HSE06-D3(BJ)": 0.32, "rev-vdW-DF2": 0.32, "RPBE": -1.01, "ωB97M-V on a cluster": 0.41}, "agreement": "The slab's 3 methods with dispersion agree on the sign, and span 0.05 eV, or 14% of r²SCAN+rVV10's value. RPBE, without dispersion, has the opposite sign to r²SCAN+rVV10."}], "notes": ["Where two minima follow each other on the path, the saddle between them wasn't located. They can differ in conformation or in bonding.", "No rate is given, since the barrier or the vibrations that were calculated don't support one.", "HSE06-D3(BJ)'s exact exchange is on VASP's coarser grid (PRECFOCK = Fast). "], "states": {"about": "All of these are r²SCAN+rVV10's, unless a key names another method. An atom's number is its place in the cell, and a bonded neighbour is any atom within about 1.3 times the sum of the covalent radii, which at a saddle can be a mere contact. Energies count from the surface before the step, with any arriving gas far away. An imaginary wavenumber is from DFT's curvature along a direction that the optimiser's model gave, so its size is roughly a lower limit. Stiff vibrations are the harmonic ones above 1300 cm⁻¹, of the atoms around the reacting bonds alone. A slab's gap and edges are those of the whole thin slab at its k-points, surface states and underside included, so they aren't the material's own. Those points omit Γ, so they can overstate even the slab's gap, and serve only to compare states. Where a molecule has no bound empty level, its LUMO is a state of its box. The dipole is the whole cell's, and is positive where its positive end is on top. Bader's charges are left out where their basins were doubtful, and on a slab with covalent bonds between like atoms, where their signs can mislead. Hirshfeld's are on another scale, and are usually several times smaller. ", "in_order": [{"state": "the surface before the step", "is": "a minimum", "lengths_Å": {"Si55–H79": 1.49}, "stiff_vibrations_per_cm": [2152, 2159], "bonded_neighbours_Å": {"Si55": "H79 1.49, Si47 2.35, Si42 2.36, Si54 2.41", "H79": "Si55 1.49"}, "hirshfeld_charges_e": {"Si55": 0.07, "H79": -0.07}, "gap_eV": {"r²SCAN+rVV10": 1.69, "HSE06-D3(BJ)": 2.12}, "band_edges_from_the_vacuum_eV": {"r²SCAN+rVV10": {"highest_filled": -5.26, "lowest_empty": -3.56}, "HSE06-D3(BJ)": {"highest_filled": -5.5, "lowest_empty": -3.38}}, "dipole_e_Å": 0.04}, {"state": "the arriving gas", "is": "a molecule of ZrC₁₂H₃₂N₄", "lengths_Å": {"Zr81–N84": 2.06}, "bonded_neighbours_Å": {"Zr81": "N96 2.05, N84 2.06, N120 2.07, N108 2.08, C97 2.88", "N84": "C85 1.45, C83 1.45, Zr81 2.06"}, "hirshfeld_charges_e": {"N84": -0.27}, "homo_lumo_gap_eV": {"r²SCAN+rVV10": 3.93, "HSE06-D3(BJ)": 4.72}}, {"state": "the adsorbed complex", "is": "a minimum off the path, the lowest that was found with the gas whole, which may lie at another site", "energy_eV": -0.83, "lengths_Å": {"Zr81–N84": 2.08, "H89–Si53": 3.12, "H112–Si51": 3.15}, "bonded_neighbours_Å": {"Si51": "H75 1.49, Si46 2.35, Si43 2.36, Si56 2.40", "Si53": "H77 1.49, Si44 2.35, Si45 2.36, Si50 2.41", "Zr81": "N96 2.06, N120 2.07, N108 2.07, N84 2.08, C97 2.87", "N84": "C83 1.45, C85 1.45, Zr81 2.08", "H89": "C83 1.11", "H112": "C106 1.09"}, "hirshfeld_charges_e": {"Si51": 0.07, "Si53": 0.07, "N84": -0.26, "H89": 0.01, "H112": 0.03}, "gap_eV": {"r²SCAN+rVV10": 1.26, "HSE06-D3(BJ)": 2.0}, "dipole_e_Å": 0.1}, {"state": "the path's start", "is": "a minimum", "energy_eV": -0.74, "lengths_Å": {"H79–N84": 2.35, "Zr81–Si55": 4.89, "Si55–H79": 1.5, "Zr81–N84": 2.1}}, {"state": "the saddle", "is": "a saddle", "energy_eV": -0.34, "lengths_Å": {"H79–N84": 1.35, "Zr81–Si55": 4.53, "Si55–H79": 1.81, "Zr81–N84": 2.21}, "angles_deg": {"Si55–H79–N84": 165, "Zr81–N84–H79": 106, "H79–Si55–Zr81": 20, "N84–Zr81–Si55": 39}, "imaginary_wavenumber_per_cm": 979, "bonded_neighbours_Å": {"Si55": "H79 1.81, Si42 2.37, Si47 2.37, Si54 2.42", "H79": "N84 1.35, Si55 1.81", "Zr81": "N120 2.02, N96 2.03, N108 2.04, N84 2.21, C121 2.77, C97 2.85, C109 2.86", "N84": "H79 1.35, C85 1.47, C83 1.48, Zr81 2.21"}, "hirshfeld_charges_e": {"Si55": -0.03, "H79": -0.01, "N84": -0.19}, "gap_eV": {"r²SCAN+rVV10": 1.58, "HSE06-D3(BJ)": 2.04}, "dipole_e_Å": 0.95}, {"state": "intermediate 1", "is": "a minimum", "energy_eV": -0.44, "lengths_Å": {"H79–N84": 1.09, "Zr81–Si55": 4.48, "Si55–H79": 2.18, "Zr81–N84": 2.3}}, {"state": "the path's end", "is": "a minimum", "energy_eV": -0.64, "lengths_Å": {"H79–N84": 1.02, "Zr81–Si55": 3.24, "Si55–H79": 2.7, "Zr81–N84": 2.46}, "bonded_neighbours_Å": {"Si55": "Si42 2.40, Si47 2.42, Si54 2.44, Zr81 3.24", "H79": "N84 1.02", "Zr81": "N120 2.03, N96 2.05, N108 2.08, N84 2.46, C121 2.82, C97 2.89, Si55 3.24", "N84": "H79 1.02, C85 1.47, C83 1.49, Zr81 2.46"}, "hirshfeld_charges_e": {"Si55": -0.12, "H79": 0.07, "N84": -0.14}, "gap_eV": {"r²SCAN+rVV10": 1.67, "HSE06-D3(BJ)": 2.1}, "dipole_e_Å": 0.85}, {"state": "the surface after the step", "is": "a minimum", "lengths_Å": {"Zr81–Si55": 2.84}, "stiff_vibrations_per_cm": [2133], "bonded_neighbours_Å": {"Si55": "Si47 2.38, Si42 2.38, Si54 2.42, Zr81 2.84", "Zr81": "N120 2.03, N108 2.03, N96 2.03, C121 2.75, C109 2.83, C97 2.88, Si55 2.84"}, "hirshfeld_charges_e": {"Si55": -0.14}, "gap_eV": {"r²SCAN+rVV10": 1.68, "HSE06-D3(BJ)": 2.11}, "band_edges_from_the_vacuum_eV": {"r²SCAN+rVV10": {"highest_filled": -4.32, "lowest_empty": -2.64}, "HSE06-D3(BJ)": {"highest_filled": -4.61, "lowest_empty": -2.5}}, "dipole_e_Å": 0.65}, {"state": "the leaving gas", "is": "a molecule of C₃H₉N", "lengths_Å": {"H79–N84": 1.02}, "bonded_neighbours_Å": {"H79": "N84 1.02", "N84": "H79 1.02, C85 1.45, C83 1.46"}, "hirshfeld_charges_e": {"H79": 0.1, "N84": -0.17}, "homo_lumo_gap_eV": {"r²SCAN+rVV10": 5.13, "HSE06-D3(BJ)": 5.6}}]}, "structures": {"about": "Positions in Å of the reacting groups and the atoms that hold them, with the vacuum along +z. The slab is periodic in its plane, so two bonded atoms may be printed a cell apart. The minima and saddles are r²SCAN+rVV10's.", "the path's start": "Si42 6.88 9.43 13.70; Si47 9.58 12.15 13.74; Si54 10.36 8.66 14.94; Si55 8.65 10.36 14.94; H79 8.22 10.68 16.34; Zr81 6.98 10.31 19.54; C82 8.43 13.98 18.90; C83 8.21 12.82 17.93; N84 8.38 11.51 18.53; C85 9.78 11.13 18.60; H86 7.70 13.94 19.71; H87 9.43 13.95 19.35; H88 8.33 14.94 18.39; H89 8.90 12.93 17.08; H90 7.21 12.91 17.50; H91 9.91 10.16 19.09; H92 10.22 11.04 17.58; H93 10.40 11.86 19.15; C94 7.49 6.39 21.21; C95 8.22 7.73 21.05; N96 7.83 8.47 19.87; C97 8.22 7.85 18.62; H98 7.71 5.71 20.38; H99 6.41 6.55 21.25; H100 7.80 5.89 22.13; H101 8.01 8.35 21.93; H102 9.31 7.54 21.04; H103 9.31 7.65 18.58; H104 7.99 8.52 17.77; H105 7.70 6.91 18.42; C106 4.22 11.21 21.69; C107 5.59 11.55 22.26; N108 6.68 11.13 21.40; C109 7.97 11.47 22.00; H110 4.13 10.14 21.52; H111 4.05 11.72 20.74; H112 3.44 11.52 22.39; H113 5.65 12.64 22.44; H114 5.70 11.08 23.25; H115 8.80 11.14 21.36; H116 8.10 10.98 22.98; H117 8.09 12.56 22.14; C118 4.40 7.84 19.02; C119 4.10 9.19 18.39; N120 5.15 10.15 18.62; C121 4.84 11.45 18.05; H122 3.58 7.14 18.83; H123 4.54 7.94 20.10; H124 5.32 7.41 18.61; H125 3.15 9.58 18.80; H126 3.92 9.06 17.31; H127 5.55 12.21 18.40; H128 3.84 11.80 18.35; H129 4.88 11.45 16.95", "the saddle": "Si42 6.92 9.46 13.75; Si47 9.55 12.11 13.74; Si54 10.32 8.70 14.94; Si55 8.62 10.40 15.10; H79 8.31 10.86 16.82; Zr81 6.95 10.27 19.30; C82 7.96 13.80 18.79; C83 8.13 12.83 17.64; N84 8.35 11.43 18.05; C85 9.76 11.19 18.39; H86 7.10 13.54 19.42; H87 8.85 13.83 19.44; H88 7.80 14.81 18.40; H89 8.97 13.14 17.01; H90 7.25 12.86 16.99; H91 9.89 10.19 18.81; H92 10.38 11.25 17.48; H93 10.14 11.93 19.10; C94 7.49 6.41 21.07; C95 8.22 7.74 20.88; N96 7.81 8.48 19.70; C97 8.15 7.84 18.44; H98 7.69 5.72 20.25; H99 6.41 6.58 21.12; H100 7.81 5.93 22.00; H101 8.04 8.38 21.75; H102 9.31 7.54 20.84; H103 9.23 7.64 18.35; H104 7.88 8.48 17.58; H105 7.61 6.89 18.28; C106 4.29 11.50 21.42; C107 5.68 11.75 21.96; N108 6.72 11.21 21.10; C109 8.04 11.45 21.66; H110 4.10 10.43 21.29; H111 4.15 11.99 20.46; H112 3.54 11.90 22.12; H113 5.84 12.83 22.10; H114 5.78 11.30 22.97; H115 8.83 11.02 21.02; H116 8.16 11.00 22.65; H117 8.26 12.53 21.76; C118 4.29 7.82 19.02; C119 4.02 9.13 18.31; N120 5.11 10.07 18.48; C121 4.87 11.34 17.83; H122 3.45 7.14 18.88; H123 4.45 7.97 20.09; H124 5.18 7.33 18.61; H125 3.09 9.59 18.71; H126 3.83 8.96 17.24; H127 5.63 12.09 18.11; H128 3.90 11.78 18.12; H129 4.88 11.27 16.73", "the path's end": "Si42 6.95 9.47 13.79; Si47 9.53 12.07 13.81; Si54 10.35 8.70 14.95; Si55 8.60 10.38 15.26; H79 9.66 12.15 17.01; Zr81 7.87 10.51 18.41; C82 7.45 14.26 18.36; C83 8.35 13.65 17.31; N84 9.17 12.52 17.83; C85 10.20 13.02 18.76; H86 6.76 13.52 18.79; H87 8.02 14.71 19.18; H88 6.85 15.05 17.90; H89 9.03 14.41 16.91; H90 7.77 13.27 16.46; H91 10.93 12.23 18.97; H92 10.73 13.87 18.32; H93 9.74 13.33 19.69; C94 8.68 7.56 21.06; C95 9.57 8.19 19.99; N96 8.82 8.76 18.88; C97 8.46 7.72 17.92; H98 8.06 6.77 20.65; H99 8.02 8.32 21.49; H100 9.29 7.13 21.87; H101 10.20 8.96 20.45; H102 10.27 7.43 19.60; H103 9.35 7.29 17.44; H104 7.83 8.13 17.12; H105 7.89 6.91 18.38; C106 5.28 11.86 20.67; C107 6.71 11.94 21.17; N108 7.70 11.31 20.33; C109 8.96 11.26 21.05; H110 4.94 10.83 20.63; H111 5.17 12.29 19.68; H112 4.62 12.41 21.35; H113 6.98 13.00 21.33; H114 6.75 11.48 22.18; H115 9.79 10.94 20.41; H116 8.91 10.55 21.90; H117 9.24 12.24 21.47; C118 5.21 8.20 19.33; C119 4.80 9.33 18.42; N120 5.90 10.18 18.03; C121 5.47 11.23 17.13; H122 4.34 7.65 19.68; H123 5.75 8.58 20.21; H124 5.87 7.50 18.81; H125 4.03 9.95 18.91; H126 4.31 8.92 17.52; H127 6.29 11.92 16.90; H128 4.65 11.83 17.55; H129 5.14 10.83 16.16"}, "notes_on_the_results": {"doubts": ["In the saddle the molecule comes within 2.6 Å of its periodic image, so the values are those of a crowded layer."]}, "run_times": ["search for the step's paths with the learned potential PET-MAD and D3(BJ) (129 atoms): 9,212 s on 16 vCPUs (AMD EPYC).", "first guesses at the step's saddles with the learned potential PET-MAD and D3(BJ) (129 atoms): 716 s on 16 vCPUs (AMD EPYC).", "searches for saddles and their ends with a learned potential, and not DFT, 3 runs (129 atoms): 32 to 196 s each on one shared H100.", "relaxations with a learned potential, and not DFT, 2 runs (116 to 129 atoms): 26 to 53 s each on one shared H100.", "checks of the proposed structures with the learned potential PET-MAD and D3(BJ), 2 runs (129 atoms): 77 to 351 s each on 8 vCPUs (AMD EPYC, Intel Xeon).", "search for the lowest product with the learned potential PET-MAD and D3(BJ) (129 atoms): 686 s on 16 vCPUs (AMD EPYC).", "single points of a molecule or a capped cluster in HSE06-D3(BJ), ωB97M-V, r²SCAN+rVV10, in a triple-zeta basis, in PySCF, 2 runs (13 to 14 atoms): 43 to 55 s each on 8 vCPUs (AMD EPYC, Intel Xeon).", "single points of a molecule or a capped cluster in HSE06-D3(BJ), ωB97M-V, r²SCAN+rVV10, in a triple-zeta basis, in PySCF (49 atoms): 666 s on 16 vCPUs (Intel Xeon).", "single points of a molecule or a capped cluster in HSE06-D3(BJ), ωB97M-V, r²SCAN+rVV10, in a triple-zeta basis, in PySCF, in which at least one calculation stopped for want of memory, 3 runs (63 atoms): 341 to 672 s each on 32 vCPUs (AMD EPYC).", "single points of a molecule or a capped cluster in HSE06-D3(BJ), ωB97M-V, r²SCAN+rVV10, in a triple-zeta basis, in PySCF, 3 runs (63 atoms): 728 to 821 s each on 60 vCPUs (AMD EPYC, Intel Xeon).", "single points of a molecule or a capped cluster in HSE06-D3(BJ), ωB97M-V, r²SCAN+rVV10, in a triple-zeta basis, in PySCF, in which at least one calculation stopped for want of memory (50 atoms): 408 s on 16 vCPUs (Intel Xeon).", "single points of a molecule or a capped cluster in HSE06-D3(BJ), ωB97M-V, r²SCAN+rVV10, in a triple-zeta basis, in PySCF (50 atoms): 574 s on 32 vCPUs (AMD EPYC)."]}